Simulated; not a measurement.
{"series": "Mo on Al's site in different crystals", "what_changes": "the host, in order of its band gap", "about": "These values are gathered from the members' own records, and the series may have further members that aren't given here. A pair of members is compared in the methods that have both. The methods disagree on it if two put it in opposite orders, each by more than any stated margin, and it's otherwise too close to tell if one is within that margin. Signs are counted likewise. A percentage is null where the mean size is within the margin. Agreement between methods doesn't show that they're right.", "quantities": [{"quantity": "the donor level, at which it stops being positive, in eV below the conduction-band bottom", "methods_and_checks": ["Each member is one guest atom in a supercell at one k-point, corrected for the cell's size, and usually by a larger cell in r²SCAN, which in narrow gaps has four. With VASP its structures were searched for in PBEsol and relaxed in r²SCAN, with rVV10 where that is named. The hybrids HSE06 and DD-RSH-CAM, in our DFT code, start mainly from those and from each other's, and r²SCAN's levels are set against HSE06's band edges, so the three aren't independent. Spin–orbit coupling is left out. Where an element has several sites, members may be on different ones. A value that isn't settled is left out, and the members' own records have further doubts. On 104 measured levels r²SCAN was 14% of the gap off on average, which passed our mark. It missed on 3d metals on a site and in Ge. On 105 measured levels HSE06 was 13% of the gap off on average, which passed our mark. It missed on 3d metals on a site, on interstitials and in Ge. On 98 measured levels DD-RSH-CAM was 16% of the gap off on average, which passed our mark. It missed on 3d metals on a site, on interstitials, in Ge, on single acceptors, on interstitial hydrogen and on 3d metals. The tests of the method as it's run here weren't blind: the calculation, and our rules for which values count, were refined after results on those cases had been seen, though nothing was fitted to them. In earlier blind tests against measurement, all three passed our mark on hydrogen and missed it on single donors, and r²SCAN passed it on 3d metals and missed it on single acceptors. A level in the gap is never negative, so the tally of signs says nothing here."], "members": [{"member": "In3AlAs4 (P-43m)", "note": "It isn't settled in r²SCAN+rVV10.", "HSE06": 0.05, "DD-RSH-CAM": 0.19}, {"member": "GaAlSb2 (P-4m2)", "r²SCAN+rVV10": 0.42, "HSE06": 0.6, "DD-RSH-CAM": 0.71}, {"member": "Al2SbAs (P-4m2)", "r²SCAN+rVV10": 0.64, "HSE06": 0.83, "DD-RSH-CAM": 0.95}, {"member": "Ga7AlAs8 (F-43m)", "r²SCAN": 0.46, "HSE06": 0.53, "DD-RSH-CAM": 0.76}, {"member": "Ga3AlAs4 (P-43m)", "r²SCAN": 0.72, "HSE06": 0.78, "DD-RSH-CAM": 1.0}, {"member": "Al8SbAs7 (F-43m)", "r²SCAN": 0.53, "HSE06": 0.71, "DD-RSH-CAM": 0.84}, {"member": "AlSb (F-43m)", "r²SCAN+rVV10": 0.94, "HSE06": 1.15, "DD-RSH-CAM": 1.21}, {"member": "GaAlAs2 (P-4m2)", "r²SCAN": 0.82, "HSE06": 0.88, "DD-RSH-CAM": 0.99}, {"member": "AlAs (F-43m)", "r²SCAN": 0.79, "HSE06": 0.95, "DD-RSH-CAM": 1.08}, {"member": "InAl3As4 (P-43m)", "r²SCAN": 1.08, "HSE06": 1.25, "DD-RSH-CAM": 1.37}, {"member": "Ga3AlP4 (P-43m)", "r²SCAN": 1.19, "HSE06": 1.25, "DD-RSH-CAM": 1.19}, {"member": "InAlP2 (P-4m2)", "r²SCAN": 1.02, "HSE06": 1.13, "DD-RSH-CAM": 1.24}, {"member": "AlP (F-43m)", "r²SCAN": 0.66, "HSE06": 0.83, "DD-RSH-CAM": 0.96}, {"member": "GaAl3P4 (P-43m)", "r²SCAN": 0.94, "HSE06": 1.03, "DD-RSH-CAM": 1.08}, {"member": "InAl3P4 (P-43m)", "r²SCAN": 1.02, "HSE06": 1.2, "DD-RSH-CAM": 1.31}, {"member": "YAl3N4 (Cm)", "note": "It isn't settled in DD-RSH-CAM.", "r²SCAN": 0.69, "HSE06": 0.79}, {"member": "InAl7N8 (Cm)", "r²SCAN": 1.0, "HSE06": 1.16, "DD-RSH-CAM": 1.38}, {"member": "Al7BN8 (Cm)", "r²SCAN": 1.65, "HSE06": 1.79, "DD-RSH-CAM": 2.02}, {"member": "LaAlO3 (R-3c)", "r²SCAN": 1.93, "HSE06": 2.17, "DD-RSH-CAM": 2.59}, {"member": "GaAl7N8 (Cm)", "r²SCAN": 1.35, "HSE06": 1.55, "DD-RSH-CAM": 1.81}, {"member": "ScAl7N8 (Cm)", "r²SCAN": 1.76, "HSE06": 1.86, "DD-RSH-CAM": 2.06}, {"member": "AlN (P6_3mc)", "r²SCAN": 1.66, "HSE06": 1.84, "DD-RSH-CAM": 2.12}, {"member": "Y3Al5O12 (Ia-3d)", "r²SCAN": 2.62, "HSE06": 2.77, "DD-RSH-CAM": 3.63}, {"member": "MgAl2O4 (Fd-3m)", "r²SCAN": 3.81, "HSE06": 3.93, "DD-RSH-CAM": 4.84}, {"member": "Al2O3 (R-3c)", "r²SCAN": 4.5, "HSE06": 4.69, "DD-RSH-CAM": 5.56}, {"member": "AlF3 (R-3c)", "note": "It was also given starting structures that our other runs suggested, which other members may have lacked.", "r²SCAN": 5.92, "HSE06": 6.06, "DD-RSH-CAM": 8.4}], "agreement": {"margin": 0.05, "all methods": {"on_each_member's_sign": {"agree": 25, "disagree": 0, "too_close_to_tell": 1}, "on_each_pair's_order": {"agree": 294, "disagree": 4, "too_close_to_tell": 23}}, "DD-RSH-CAM against HSE06": {"on_each_member's_sign": {"agree": 24, "disagree": 0, "too_close_to_tell": 1}, "on_each_pair's_order": {"agree": 277, "disagree": 1, "too_close_to_tell": 22}, "mean_difference": 0.332, "mean_absolute_difference_as_percent_of_the_mean_size": 20.5, "mean_absolute_difference_in_changes_between_members_as_percent_of_their_mean_size": 29.3}, "r²SCAN against HSE06": {"on_each_member's_sign": {"agree": 22, "disagree": 0}, "on_each_pair's_order": {"agree": 218, "disagree": 0, "too_close_to_tell": 13}, "mean_difference": -0.138, "mean_absolute_difference_as_percent_of_the_mean_size": 7.7, "mean_absolute_difference_in_changes_between_members_as_percent_of_their_mean_size": 4.3}, "r²SCAN+rVV10 against HSE06": {"on_each_member's_sign": {"agree": 3, "disagree": 0}, "on_each_pair's_order": {"agree": 3, "disagree": 0}, "mean_difference": -0.193, "mean_absolute_difference_as_percent_of_the_mean_size": 22.5, "mean_absolute_difference_in_changes_between_members_as_percent_of_their_mean_size": 5.5}}}, {"quantity": "the acceptor level, at which it turns negative, in eV above the valence-band top", "methods_and_checks": ["Each member is one guest atom in a supercell at one k-point, corrected for the cell's size, and usually by a larger cell in r²SCAN, which in narrow gaps has four. With VASP its structures were searched for in PBEsol and relaxed in r²SCAN, with rVV10 where that is named. The hybrids HSE06 and DD-RSH-CAM, in our DFT code, start mainly from those and from each other's, and r²SCAN's levels are set against HSE06's band edges, so the three aren't independent. Spin–orbit coupling is left out. Where an element has several sites, members may be on different ones. A value that isn't settled is left out, and the members' own records have further doubts. On 104 measured levels r²SCAN was 14% of the gap off on average, which passed our mark. It missed on 3d metals on a site and in Ge. On 105 measured levels HSE06 was 13% of the gap off on average, which passed our mark. It missed on 3d metals on a site, on interstitials and in Ge. On 98 measured levels DD-RSH-CAM was 16% of the gap off on average, which passed our mark. It missed on 3d metals on a site, on interstitials, in Ge, on single acceptors, on interstitial hydrogen and on 3d metals. The tests of the method as it's run here weren't blind: the calculation, and our rules for which values count, were refined after results on those cases had been seen, though nothing was fitted to them. In earlier blind tests against measurement, all three passed our mark on hydrogen and missed it on single donors, and r²SCAN passed it on 3d metals and missed it on single acceptors. A level in the gap is never negative, so the tally of signs says nothing here."], "members": [{"member": "In3AlAs4 (P-43m)", "note": "None was found in HSE06 and DD-RSH-CAM. None is counted, though there may be one, in r²SCAN+rVV10."}, {"member": "GaAlSb2 (P-4m2)", "r²SCAN+rVV10": 0.97, "HSE06": 0.94, "DD-RSH-CAM": 0.92}, {"member": "Al2SbAs (P-4m2)", "note": "None was found in r²SCAN+rVV10 and HSE06.", "DD-RSH-CAM": 1.37}, {"member": "Ga7AlAs8 (F-43m)", "r²SCAN": 1.09, "HSE06": 1.18, "DD-RSH-CAM": 1.33}, {"member": "Ga3AlAs4 (P-43m)", "r²SCAN": 1.31, "HSE06": 1.35, "DD-RSH-CAM": 1.4}, {"member": "Al8SbAs7 (F-43m)", "note": "None was found in r²SCAN.", "HSE06": 1.59, "DD-RSH-CAM": 1.61}, {"member": "AlSb (F-43m)", "note": "It is (0/−2) in r²SCAN+rVV10.", "r²SCAN+rVV10": 1.31, "HSE06": 1.1, "DD-RSH-CAM": 1.08}, {"member": "GaAlAs2 (P-4m2)", "r²SCAN": 1.56, "HSE06": 1.58, "DD-RSH-CAM": 1.65}, {"member": "AlAs (F-43m)", "r²SCAN": 1.91, "HSE06": 1.79, "DD-RSH-CAM": 1.83}, {"member": "InAl3As4 (P-43m)", "r²SCAN": 1.82, "HSE06": 1.7, "DD-RSH-CAM": 1.71}, {"member": "Ga3AlP4 (P-43m)", "r²SCAN": 1.55, "HSE06": 1.59, "DD-RSH-CAM": 1.7}, {"member": "InAlP2 (P-4m2)", "r²SCAN": 1.72, "HSE06": 1.72, "DD-RSH-CAM": 1.72}, {"member": "AlP (F-43m)", "r²SCAN": 2.18, "HSE06": 2.08, "DD-RSH-CAM": 2.17}, {"member": "GaAl3P4 (P-43m)", "r²SCAN": 2.05, "HSE06": 2.02, "DD-RSH-CAM": 2.04}, {"member": "InAl3P4 (P-43m)", "r²SCAN": 2.13, "HSE06": 2.03, "DD-RSH-CAM": 2.09}, {"member": "YAl3N4 (Cm)", "note": "It isn't settled in DD-RSH-CAM.", "r²SCAN": 3.49, "HSE06": 3.45}, {"member": "InAl7N8 (Cm)", "r²SCAN": 4.29, "HSE06": 4.14, "DD-RSH-CAM": 4.59}, {"member": "Al7BN8 (Cm)", "r²SCAN": 3.94, "HSE06": 3.86, "DD-RSH-CAM": 4.25}, {"member": "LaAlO3 (R-3c)", "r²SCAN": 5.18, "HSE06": 5.24, "DD-RSH-CAM": 6.13}, {"member": "GaAl7N8 (Cm)", "r²SCAN": 4.48, "HSE06": 4.36, "DD-RSH-CAM": 4.89}, {"member": "ScAl7N8 (Cm)", "r²SCAN": 4.07, "HSE06": 3.99, "DD-RSH-CAM": 4.5}, {"member": "AlN (P6_3mc)", "r²SCAN": 4.43, "HSE06": 4.3, "DD-RSH-CAM": 4.86}, {"member": "Y3Al5O12 (Ia-3d)", "note": "None is counted, though there may be one, in r²SCAN. It isn't settled in HSE06 and DD-RSH-CAM."}, {"member": "MgAl2O4 (Fd-3m)", "r²SCAN": 6.56, "HSE06": 6.43, "DD-RSH-CAM": 8.01}, {"member": "Al2O3 (R-3c)", "r²SCAN": 6.88, "HSE06": 6.67, "DD-RSH-CAM": 8.06}, {"member": "AlF3 (R-3c)", "note": "It was also given starting structures that our other runs suggested, which other members may have lacked.", "r²SCAN": 9.6, "HSE06": 9.41, "DD-RSH-CAM": 12.89}], "agreement": {"margin": 0.05, "all methods": {"on_each_member's_sign": {"agree": 23, "disagree": 0}, "on_each_pair's_order": {"agree": 240, "disagree": 0, "too_close_to_tell": 10}}, "DD-RSH-CAM against HSE06": {"on_each_member's_sign": {"agree": 22, "disagree": 0}, "on_each_pair's_order": {"agree": 221, "disagree": 0, "too_close_to_tell": 10}, "mean_difference": 0.471, "mean_absolute_difference_as_percent_of_the_mean_size": 15.1, "mean_absolute_difference_in_changes_between_members_as_percent_of_their_mean_size": 29.6}, "r²SCAN against HSE06": {"on_each_member's_sign": {"agree": 20, "disagree": 0}, "on_each_pair's_order": {"agree": 185, "disagree": 0, "too_close_to_tell": 5}, "mean_difference": 0.0675, "mean_absolute_difference_as_percent_of_the_mean_size": 2.7, "mean_absolute_difference_in_changes_between_members_as_percent_of_their_mean_size": 4.2}, "r²SCAN+rVV10 against HSE06": {"on_each_member's_sign": {"agree": 2, "disagree": 0}, "on_each_pair's_order": {"agree": 1, "disagree": 0}, "mean_difference": 0.12, "mean_absolute_difference_as_percent_of_the_mean_size": 11.8, "mean_absolute_difference_in_changes_between_members_as_percent_of_their_mean_size": 112.5}}}, {"quantity": "formation energy from the elements at 0 K, with the Fermi level in mid-gap, in eV", "methods_and_checks": ["The guest comes from its element at 0 K, and any atom that it replaces returns to its own, so no compound limits their chemical potentials. The Fermi level is in the middle of HSE06's gap, and each method has its own lowest charge there. The elements have r²SCAN's structures and magnetic orders in each method, but for weak moments and moves worth under 0.05 eV, and any change that r²SCAN found in a larger supercell is added in each. Unless it's noted otherwise, the r²SCAN and rev-vdW-DF2 values are VASP's, shifted by our DFT code's difference from it on single points in r²SCAN. The HSE06 value comes from the same code and supercells as its levels, with no dispersion forces. The rev-vdW-DF2 value comes from single points in VASP on r²SCAN's structures and spins, at each charge within 0.5 eV of the lowest in r²SCAN. HSE06's and rev-vdW-DF2's formation energies haven't been checked against measurements."], "members": [{"member": "In3AlAs4 (P-43m)", "note": "HSE06's value rests on elemental Mo, and a hybrid is poorly suited to a metal with partly filled d bands.", "r²SCAN+rVV10": 2.51, "HSE06": 2.55, "rev-vdW-DF2": 2.75}, {"member": "GaAlSb2 (P-4m2)", "note": "The charge in mid-gap is +1 in r²SCAN+rVV10, 0 in HSE06, +1 in rev-vdW-DF2. HSE06's value rests on elemental Mo, and a hybrid is poorly suited to a metal with partly filled d bands.", "r²SCAN+rVV10": 3.03, "HSE06": 3.15, "rev-vdW-DF2": 3.29}, {"member": "Al2SbAs (P-4m2)", "note": "The charge in mid-gap is +1 in r²SCAN+rVV10, 0 in HSE06, +1 in rev-vdW-DF2. HSE06's value rests on elemental Mo, and a hybrid is poorly suited to a metal with partly filled d bands.", "r²SCAN+rVV10": 2.88, "HSE06": 2.84, "rev-vdW-DF2": 3.17}, {"member": "Ga7AlAs8 (F-43m)", "note": "HSE06's value rests on elemental Mo, and a hybrid is poorly suited to a metal with partly filled d bands.", "r²SCAN": 2.92, "HSE06": 3.04, "rev-vdW-DF2": 3.21}, {"member": "Ga3AlAs4 (P-43m)", "note": "The charge in mid-gap is +1 in r²SCAN, +1 in HSE06, 0 in rev-vdW-DF2. HSE06's value rests on elemental Mo, and a hybrid is poorly suited to a metal with partly filled d bands.", "r²SCAN": 2.94, "HSE06": 3.05, "rev-vdW-DF2": 3.25}, {"member": "Al8SbAs7 (F-43m)", "note": "HSE06's value rests on elemental Mo, and a hybrid is poorly suited to a metal with partly filled d bands.", "r²SCAN": 2.83, "HSE06": 2.99, "rev-vdW-DF2": 3.18}, {"member": "AlSb (F-43m)", "note": "The charge in mid-gap is 0 in r²SCAN+rVV10, 0 in HSE06, −1 in rev-vdW-DF2. HSE06's value rests on elemental Mo, and a hybrid is poorly suited to a metal with partly filled d bands.", "r²SCAN+rVV10": 3.25, "HSE06": 3.21, "rev-vdW-DF2": 3.57}, {"member": "GaAlAs2 (P-4m2)", "note": "The charge in mid-gap is +1 in r²SCAN, +1 in HSE06, 0 in rev-vdW-DF2. HSE06's value rests on elemental Mo, and a hybrid is poorly suited to a metal with partly filled d bands.", "r²SCAN": 2.99, "HSE06": 3.11, "rev-vdW-DF2": 3.26}, {"member": "AlAs (F-43m)", "note": "HSE06's value rests on elemental Mo, and a hybrid is poorly suited to a metal with partly filled d bands.", "r²SCAN": 3.01, "HSE06": 3.14, "rev-vdW-DF2": 3.37}, {"member": "InAl3As4 (P-43m)", "note": "The charge in mid-gap is 0 in r²SCAN, 0 in HSE06, +1 in rev-vdW-DF2. HSE06's value rests on elemental Mo, and a hybrid is poorly suited to a metal with partly filled d bands.", "r²SCAN": 3.08, "HSE06": 3.02, "rev-vdW-DF2": 3.44}, {"member": "Ga3AlP4 (P-43m)", "note": "HSE06's value rests on elemental Mo, and a hybrid is poorly suited to a metal with partly filled d bands.", "r²SCAN": 2.85, "HSE06": 2.91, "rev-vdW-DF2": 3.04}, {"member": "InAlP2 (P-4m2)", "note": "The charge in mid-gap is +1 in r²SCAN, 0 in HSE06, 0 in rev-vdW-DF2. HSE06's value rests on elemental Mo, and a hybrid is poorly suited to a metal with partly filled d bands.", "r²SCAN": 2.77, "HSE06": 2.91, "rev-vdW-DF2": 3.03}, {"member": "AlP (F-43m)", "note": "HSE06's value rests on elemental Mo, and a hybrid is poorly suited to a metal with partly filled d bands.", "r²SCAN": 2.66, "HSE06": 2.8, "rev-vdW-DF2": 3.04}, {"member": "GaAl3P4 (P-43m)", "note": "HSE06's value rests on elemental Mo, and a hybrid is poorly suited to a metal with partly filled d bands.", "r²SCAN": 2.79, "HSE06": 2.92, "rev-vdW-DF2": 3.17}, {"member": "InAl3P4 (P-43m)", "note": "HSE06's value rests on elemental Mo, and a hybrid is poorly suited to a metal with partly filled d bands.", "r²SCAN": 2.77, "HSE06": 2.9, "rev-vdW-DF2": 3.15}, {"member": "YAl3N4 (Cm)", "note": "HSE06's value rests on elemental Mo, and a hybrid is poorly suited to a metal with partly filled d bands.", "r²SCAN": 2.55, "HSE06": 2.62, "rev-vdW-DF2": 2.95}, {"member": "InAl7N8 (Cm)", "note": "HSE06's value rests on elemental Mo, and a hybrid is poorly suited to a metal with partly filled d bands.", "r²SCAN": 4.0, "HSE06": 3.96, "rev-vdW-DF2": 4.33}, {"member": "Al7BN8 (Cm)", "note": "HSE06's value rests on elemental Mo, and a hybrid is poorly suited to a metal with partly filled d bands.", "r²SCAN": 4.25, "HSE06": 4.19, "rev-vdW-DF2": 4.52}, {"member": "LaAlO3 (R-3c)", "note": "The charge in mid-gap is +2 in r²SCAN, +1 in HSE06, +2 in rev-vdW-DF2. HSE06's value rests on elemental Mo, and a hybrid is poorly suited to a metal with partly filled d bands.", "r²SCAN": 4.11, "HSE06": 4.12, "rev-vdW-DF2": 4.23}, {"member": "GaAl7N8 (Cm)", "note": "HSE06's value rests on elemental Mo, and a hybrid is poorly suited to a metal with partly filled d bands.", "r²SCAN": 4.51, "HSE06": 4.46, "rev-vdW-DF2": 4.82}, {"member": "ScAl7N8 (Cm)", "note": "HSE06's value rests on elemental Mo, and a hybrid is poorly suited to a metal with partly filled d bands.", "r²SCAN": 3.97, "HSE06": 3.88, "rev-vdW-DF2": 4.28}, {"member": "AlN (P6_3mc)", "note": "HSE06's value rests on elemental Mo, and a hybrid is poorly suited to a metal with partly filled d bands.", "r²SCAN": 4.63, "HSE06": 4.56, "rev-vdW-DF2": 4.94}, {"member": "Y3Al5O12 (Ia-3d)", "r²SCAN": 4.07, "rev-vdW-DF2": 4.38}, {"member": "MgAl2O4 (Fd-3m)", "note": "The charge in mid-gap is 0 in r²SCAN, 0 in HSE06, +1 in rev-vdW-DF2. HSE06's value rests on elemental Mo, and a hybrid is poorly suited to a metal with partly filled d bands.", "r²SCAN": 4.79, "HSE06": 4.47, "rev-vdW-DF2": 5.29}, {"member": "Al2O3 (R-3c)", "note": "HSE06's value rests on elemental Mo, and a hybrid is poorly suited to a metal with partly filled d bands.", "r²SCAN": 5.5, "HSE06": 5.14, "rev-vdW-DF2": 6.02}, {"member": "AlF3 (R-3c)", "note": "HSE06's value rests on elemental Mo, and a hybrid is poorly suited to a metal with partly filled d bands. The shift of VASP's values is 0.24 eV downwards. It was also given starting structures that our other runs suggested, which other members may have lacked.", "r²SCAN": 5.66, "HSE06": 5.4, "rev-vdW-DF2": 6.07}], "agreement": {"margin": 0.1, "all methods": {"on_each_member's_sign": {"agree": 26, "disagree": 0}, "on_each_pair's_order": {"agree": 254, "disagree": 1, "too_close_to_tell": 66}}, "HSE06 against rev-vdW-DF2": {"on_each_member's_sign": {"agree": 25, "disagree": 0}, "on_each_pair's_order": {"agree": 238, "disagree": 1, "too_close_to_tell": 61}, "mean_difference": -0.321, "mean_absolute_difference_as_percent_of_the_mean_size": 8.4, "mean_absolute_difference_in_changes_between_members_as_percent_of_their_mean_size": 20.2}, "r²SCAN against rev-vdW-DF2": {"on_each_member's_sign": {"agree": 22, "disagree": 0}, "on_each_pair's_order": {"agree": 191, "disagree": 0, "too_close_to_tell": 40}, "mean_difference": -0.333, "mean_absolute_difference_as_percent_of_the_mean_size": 8.4, "mean_absolute_difference_in_changes_between_members_as_percent_of_their_mean_size": 8.9}, "r²SCAN+rVV10 against rev-vdW-DF2": {"on_each_member's_sign": {"agree": 4, "disagree": 0}, "on_each_pair's_order": {"agree": 6, "disagree": 0}, "mean_difference": -0.278, "mean_absolute_difference_as_percent_of_the_mean_size": 8.7, "mean_absolute_difference_in_changes_between_members_as_percent_of_their_mean_size": 10.5}}}]}